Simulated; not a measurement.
{"series": "Ions by the loss of F from SiFₙ(NHMe), in the gas", "what_changes": "the number of F ligands, n", "about": "These values are gathered from the members' own records, and the series may have further members that aren't given here. A pair of members is compared in the methods that have both. The methods disagree on it if two put it in opposite orders, each by more than any stated margin, and it's otherwise too close to tell if one is within that margin. Signs are counted likewise. A percentage is null where the mean size is within the margin. Agreement between methods doesn't show that they're right.", "quantities": [{"quantity": "the threshold at 0 K of dissociative attachment, with the electron on what is lost, in eV", "methods_and_checks": ["A threshold is the least energy that an electron has to bring for the parts at rest, with no barrier or resonance calculated, and a negative one means that the step gives out energy. Single points in PySCF, in a triple-zeta basis with diffuse functions (quadruple zeta for CCSD(T)), on ωB97X-D3(BJ) structures, with a shared spin–orbit shift and, unless the value is vertical, zero-point energy. A member may never have been made. Each ion has the lowest form that any start reached. Other isomers weren't searched for, and may lie lower. Thresholds of attachment aren't checked against measurements."], "members": [{"member": "e⁻ + SiF(NHMe) → Si(NHMe) + F⁻", "ωB97M-V": 3.05, "PBE0-D3(BJ)": 2.88, "r²SCAN-D4": 2.91, "B2GP-PLYP-D3(BJ)": 2.91, "CCSD(T)": 2.97}, {"member": "e⁻ + SiF2(NHMe) → SiF(NHMe) + F⁻", "ωB97M-V": 0.98, "PBE0-D3(BJ)": 1.28, "r²SCAN-D4": 1.45, "B2GP-PLYP-D3(BJ)": 1.14, "CCSD(T)": 1.13}, {"member": "e⁻ + SiF3(NHMe) → SiF2(NHMe) + F⁻", "ωB97M-V": 3.7, "PBE0-D3(BJ)": 3.52, "r²SCAN-D4": 3.54, "B2GP-PLYP-D3(BJ)": 3.6, "CCSD(T)": 3.74}], "agreement": {"margin": 0.05, "all methods": {"on_each_member's_sign": {"agree": 3, "disagree": 0}, "on_each_pair's_order": {"agree": 3, "disagree": 0}}, "PBE0-D3(BJ) against ωB97M-V": {"on_each_member's_sign": {"agree": 3, "disagree": 0}, "on_each_pair's_order": {"agree": 3, "disagree": 0}, "mean_difference": -0.0167, "mean_absolute_difference_as_percent_of_the_mean_size": 8.4, "mean_absolute_difference_in_changes_between_members_as_percent_of_their_mean_size": 17.6}, "r²SCAN-D4 against ωB97M-V": {"on_each_member's_sign": {"agree": 3, "disagree": 0}, "on_each_pair's_order": {"agree": 3, "disagree": 0}, "mean_difference": 0.0567, "mean_absolute_difference_as_percent_of_the_mean_size": 10.0, "mean_absolute_difference_in_changes_between_members_as_percent_of_their_mean_size": 23.2}, "B2GP-PLYP-D3(BJ) against ωB97M-V": {"on_each_member's_sign": {"agree": 3, "disagree": 0}, "on_each_pair's_order": {"agree": 3, "disagree": 0}, "mean_difference": -0.0267, "mean_absolute_difference_as_percent_of_the_mean_size": 5.2, "mean_absolute_difference_in_changes_between_members_as_percent_of_their_mean_size": 11.0}, "CCSD(T) against ωB97M-V": {"on_each_member's_sign": {"agree": 3, "disagree": 0}, "on_each_pair's_order": {"agree": 3, "disagree": 0}, "mean_difference": 0.0367, "mean_absolute_difference_as_percent_of_the_mean_size": 3.5, "mean_absolute_difference_in_changes_between_members_as_percent_of_their_mean_size": 8.5}}}, {"quantity": "the threshold at 0 K of dissociative ionisation, in eV", "methods_and_checks": ["A threshold is the least energy that an electron has to bring for the parts at rest, with no barrier or resonance calculated, and a negative one means that the step gives out energy. Single points in PySCF, in a triple-zeta basis with diffuse functions (quadruple zeta for CCSD(T)), on ωB97X-D3(BJ) structures, with a shared spin–orbit shift and, unless the value is vertical, zero-point energy. A member may never have been made. Each ion has the lowest form that any start reached. Other isomers weren't searched for, and may lie lower. The check that follows covers only the members that are marked as within it. On 16 measured thresholds of dissociative ionisation (of halomethanes, three hydrides and three carbonyls), ωB97M-V is off by a mean of 0.25 eV (2.1%), which passes the limit of 3% that was set beforehand, as do its trends."], "members": [{"member": "e⁻ + SiF(NHMe) → Si(NHMe)⁺ + F + 2 e⁻", "ωB97M-V": 12.83, "PBE0-D3(BJ)": 12.86, "r²SCAN-D4": 13.02, "B2GP-PLYP-D3(BJ)": 12.84, "CCSD(T)": 12.94}, {"member": "e⁻ + SiF2(NHMe) → SiF(NHMe)⁺ + F + 2 e⁻", "ωB97M-V": 13.43, "PBE0-D3(BJ)": 13.41, "r²SCAN-D4": 13.52, "B2GP-PLYP-D3(BJ)": 13.44, "CCSD(T)": 13.55}, {"member": "e⁻ + SiF3(NHMe) → SiF2(NHMe)⁺ + F + 2 e⁻", "ωB97M-V": 14.21, "PBE0-D3(BJ)": 14.12, "r²SCAN-D4": 14.23, "B2GP-PLYP-D3(BJ)": 14.19, "CCSD(T)": 14.32}], "agreement": {"margin": 0.05, "all methods": {"on_each_member's_sign": {"agree": 3, "disagree": 0}, "on_each_pair's_order": {"agree": 3, "disagree": 0}}, "PBE0-D3(BJ) against ωB97M-V": {"on_each_member's_sign": {"agree": 3, "disagree": 0}, "on_each_pair's_order": {"agree": 3, "disagree": 0}, "mean_difference": -0.0267, "mean_absolute_difference_as_percent_of_the_mean_size": 0.3, "mean_absolute_difference_in_changes_between_members_as_percent_of_their_mean_size": 8.7}, "r²SCAN-D4 against ωB97M-V": {"on_each_member's_sign": {"agree": 3, "disagree": 0}, "on_each_pair's_order": {"agree": 3, "disagree": 0}, "mean_difference": 0.1, "mean_absolute_difference_as_percent_of_the_mean_size": 0.7, "mean_absolute_difference_in_changes_between_members_as_percent_of_their_mean_size": 12.3}, "B2GP-PLYP-D3(BJ) against ωB97M-V": {"on_each_member's_sign": {"agree": 3, "disagree": 0}, "on_each_pair's_order": {"agree": 3, "disagree": 0}, "mean_difference": 0.0, "mean_absolute_difference_as_percent_of_the_mean_size": 0.1, "mean_absolute_difference_in_changes_between_members_as_percent_of_their_mean_size": 2.2}, "CCSD(T) against ωB97M-V": {"on_each_member's_sign": {"agree": 3, "disagree": 0}, "on_each_pair's_order": {"agree": 3, "disagree": 0}, "mean_difference": 0.113, "mean_absolute_difference_as_percent_of_the_mean_size": 0.8, "mean_absolute_difference_in_changes_between_members_as_percent_of_their_mean_size": 0.7}}}, {"quantity": "the threshold at 0 K of dissociative attachment, with the electron on what remains, in eV", "methods_and_checks": ["A threshold is the least energy that an electron has to bring for the parts at rest, with no barrier or resonance calculated, and a negative one means that the step gives out energy. Single points in PySCF, in a triple-zeta basis with diffuse functions (quadruple zeta for CCSD(T)), on ωB97X-D3(BJ) structures, with a shared spin–orbit shift and, unless the value is vertical, zero-point energy. A member may never have been made. Each ion has the lowest form that any start reached. Other isomers weren't searched for, and may lie lower. Thresholds of attachment aren't checked against measurements."], "members": [{"member": "e⁻ + SiF(NHMe) → Si(NHMe)⁻ + F", "note": "The methods disagree on the spin of Si(NHMe)⁻: the singlet is lower in ωB97M-V, by up to 0.05 eV. The relaxed Si(NHMe)⁻ is taken as the triplet in every method.", "ωB97M-V": 6.42, "PBE0-D3(BJ)": 5.96, "r²SCAN-D4": 6.0, "B2GP-PLYP-D3(BJ)": 6.28, "CCSD(T)": 6.26}, {"member": "e⁻ + SiF3(NHMe) → SiF2(NHMe)⁻ + F", "ωB97M-V": 5.2, "PBE0-D3(BJ)": 5.16, "r²SCAN-D4": 5.34, "B2GP-PLYP-D3(BJ)": 5.34, "CCSD(T)": 5.35}], "agreement": {"margin": 0.05, "all methods": {"on_each_member's_sign": {"agree": 2, "disagree": 0}, "on_each_pair's_order": {"agree": 1, "disagree": 0}}, "PBE0-D3(BJ) against ωB97M-V": {"on_each_member's_sign": {"agree": 2, "disagree": 0}, "on_each_pair's_order": {"agree": 1, "disagree": 0}, "mean_difference": -0.25, "mean_absolute_difference_as_percent_of_the_mean_size": 4.3, "mean_absolute_difference_in_changes_between_members_as_percent_of_their_mean_size": 34.4}, "r²SCAN-D4 against ωB97M-V": {"on_each_member's_sign": {"agree": 2, "disagree": 0}, "on_each_pair's_order": {"agree": 1, "disagree": 0}, "mean_difference": -0.14, "mean_absolute_difference_as_percent_of_the_mean_size": 4.8, "mean_absolute_difference_in_changes_between_members_as_percent_of_their_mean_size": 45.9}, "B2GP-PLYP-D3(BJ) against ωB97M-V": {"on_each_member's_sign": {"agree": 2, "disagree": 0}, "on_each_pair's_order": {"agree": 1, "disagree": 0}, "mean_difference": 0.0, "mean_absolute_difference_as_percent_of_the_mean_size": 2.4, "mean_absolute_difference_in_changes_between_members_as_percent_of_their_mean_size": 23.0}, "CCSD(T) against ωB97M-V": {"on_each_member's_sign": {"agree": 2, "disagree": 0}, "on_each_pair's_order": {"agree": 1, "disagree": 0}, "mean_difference": -0.005, "mean_absolute_difference_as_percent_of_the_mean_size": 2.7, "mean_absolute_difference_in_changes_between_members_as_percent_of_their_mean_size": 25.4}}}]}